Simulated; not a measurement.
{"formula": "Cu2CoSnS4", "space_group": "I-42m", "property": "relaxed structure and ground state", "method": {"name": "revPBE", "program": "dft", "in_general": "The crystal is relaxed with density functional theory in a plane-wave PAW code, using revPBE, a GGA functional, with spin. DFT starts from a learned potential's guess (PET-MAD or PET-OMat) where that lies near the starting structure, and from the starting structure too where the guess goes far. A few collinear magnetic orders are tried wherever a moment survives, and the relaxation keeps the starting symmetry unless such an order lowers it. All this is at 0 K, for perfectly ordered crystals, without zero-point energy, spin–orbit coupling, a Hubbard U or long-range dispersion forces."}, "caution": "Some of these results are doubtful; see the notes after them.", "values": {"volume_Å3_per_atom": 20.22, "density_g_per_cm3": 4.44, "formation_energy_eV_per_atom": -0.282, "band_gap_eV": 0.21, "least_direct_gap_eV": 0.23, "magnetic_order": "antiferromagnetic", "net_spin_moment_μB_per_formula_unit": 0.0, "largest_atomic_spin_moment_μB": 2.03}, "structure": {"cell": {"a": 5.46, "c": 10.855}, "sites": [["Cu", "4d", 0, 0.5, 0.25], ["Co", "2a", 0, 0, 0], ["Sn", "2b", 0, 0, 0.5], ["S", "8i", 0.2326, 0.2326, 0.1307]], "relaxed_in": "revPBE", "starting_structure": "a measured one from the Crystallography Open Database", "before_relaxation": {"space_group": "I-42m", "cell": {"a": 5.396, "c": 10.789}, "sites": [["Cu", "4d", 0, 0.5, 0.25], ["Co", "2a", 0, 0, 0], ["Sn", "2b", 0, 0, 0.5], ["S", "8i", 0.2421, 0.2421, 0.1332]]}}, "measured": ["Measured at an unlisted temperature: a = 5.396 Å and c = 10.789 Å (Gulay et al., Journal of Alloys and Compounds 377, 306, 2004; COD 1533607). The relaxed volume is 3.0% larger. In the measured cell, the relaxed fractional coordinates put every atom within 0.08 Å of its measured place. One Co atom's 4 nearest S in the measured crystal lie at a mean of 2.34 Å, and in the relaxed one the same atoms lie at a mean of 2.29 Å. Either the calculation or the measurement may be at fault, since published coordinates are often much less sure than the cell."], "notes_on_the_results": {"notes": ["Relaxed Cu₂CoSnS₄: space group I-42m, 8 atoms in the primitive cell, 20.22 Å³ per atom, 4.44 g/cm³", "Neighbours: Cu has 4 S at 2.33 Å [CuS₄ tetrahedron]. Co has 4 S at 2.29 Å [CoS₄ tetrahedron, angles 103 to 113°]. Sn has 4 S at 2.51 Å [SnS₄ tetrahedron]. S has 1 Co at 2.29 Å, 2 Cu at 2.33 Å and 1 Sn at 2.51 Å. The shortest Cu–Co distance is 3.85 Å, Cu–Sn 3.85 Å, Cu–Cu 3.86 Å and Co–Sn 3.86 Å.", "Formation energy: −0.282 eV per atom, from fcc Cu (space group Fm-3m), ferromagnetic hcp Co (space group P6_3/mmc), grey Sn (space group Fd-3m) and orthorhombic S₈ (space group Fddd).", "Magnetism: antiferromagnetic, with no net moment. Spins are opposed in half of the Co–Co pairs at 5.46 Å and in half at 6.66 Å. The spins form alternating (101) layers, 4.9 Å apart. The moments within atomic spheres, whose radii are about 0.4 of each atom's shortest bond and so grow with it, are Cu ±0.04, Co ±2.03, S ±0.05 μB.", "This is the lowest state found from five collinear starts. On the structure relaxed from parallel spins, rougher runs with fewer k-points give the states these energies in meV per Co, by the share of Co–Co pairs that are opposed: this order (half at 5.47 Å and half at 6.66 Å), −46; none at 5.47 Å and all at 6.66 Å, −40; all at 5.47 Å and half at 6.66 Å, −28; parallel, 0. With each relaxed and with the full k-points, this state lies 47 meV per Co below parallel spins. The list leaves out the state without moments, which lies at +687.", "By our own fit to the orders' energies, the couplings compete. So a non-collinear order, which this search leaves out, is likely to be lower.", "Band gap (revPBE): 0.21 eV, indirect. The least direct gap is 0.23 eV. That is in the zone of the magnetic cell, which is twice as large as the crystal's primitive cell and folds its bands."]}, "run_times": {"this_calculation": ["revPBE single point, 8 runs: from 5 s (8 atoms, 75 k-points, spin-polarised) to 55 s (16 atoms, 100 k-points, spin-polarised, light settings) on 4 vCPUs, summing to 2.7 min.", "revPBE single point, 4 runs (16 atoms, spin-polarised): from 12 s (128 k-points, light settings) to 26 s (300 k-points) on 16 vCPUs (AMD EPYC), summing to 69 s.", "revPBE relaxation (8 atoms, 245 k-points, spin-polarised, 5 steps): 34 s on 4 vCPUs (AMD EPYC).", "revPBE relaxation (16 atoms, 64 k-points, spin-polarised, 4 steps): 12 s on 16 vCPUs (Intel Xeon).", "revPBE single point with band energies, 2 runs (16 atoms, 300 k-points, spin-polarised): 33 s (bands at 43 k-points) and 2.8 min (bands at 141 k-points) on 16 vCPUs.", "Together these used 89 vCPU-minutes."]}}